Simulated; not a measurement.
{"formula": "BaCuCrTe3", "space_group": "P2_1/m", "property": "lattice thermal conductivity", "of": {"temperature_K": 600}, "method": {"name": "the phonons' Boltzmann equation with three-phonon, four-phonon and isotope scattering but none by spins, and wave-like tunnelling between branches, on forces from r²SCAN+rVV10", "program": "The DFT code, phono3py 4.13 and FourPhonon 1.3, with our own scripts for the force constants", "known_error": "In our test of r²SCAN near 300 K on 7 crystals with such strongly damped phonons, it was typically a factor of 1.4 from the measured value, and mostly too low. None of those was a metal or a magnet, or held hydrogen."}, "notes": ["The crystal is taken as perfectly ordered, and any mixing of its elements on one kind of site, as in a solid solution, would usually lower the conductivity, and greatly if their masses differ widely.", "The conductivity is a mean over directions, for the perfect lattice as it is at 0 K, whether or not that survives to this temperature.", "The force constants were fitted to the forces in 58 randomly displaced supercells, without the long-range forces of Born charges, for which the crystal's gap in r²SCAN+rVV10 is too narrow.", "The forces are those of the antiferromagnetic state that was calculated, at 0 K. Heat that the spins carry is left out, and so is their scattering of phonons. That scattering would lower the lattice's part, above all where the spins are disordered. In our test at 300 K, MnF₂, MnO and MnTe, and NiO and Fe₂O₃ with a U, came out at 0.7 to 1.4 times their measured conductivities, but Cr₂O₃ at 3.4 times.", "The strongest bonds set the cubic forces' share, which says little of a loosely held atom.", "The carriers' medians are weighted by the heat that each mode carries, and that of the free path needn't be the product of the other two. These medians follow whichever modes still carry the heat, so more scattering can raise them.", "The carriers' speed along a direction is only its part that way, and the figures that name no direction are of the mean.", "Branches are counted from the lowest at each wavevector.", "The phonons' mesh has 735 wavevectors, and a listed mode's share of the heat is that of all its equivalent wavevectors together. The modes nearest Γ also stand for the longer waves that the mesh misses, so their shares, and those of the lowest frequencies, depend on the mesh.", "Tunnelling between branches is in the conductivity, and is left out of the shares of the heat and of the medians.", "An element's sites are numbered in the order in which the structure lists them.", "The heat capacity and the diffusivity too are the vibrations' alone.", "Wavevectors q are in the reciprocal axes of the conventional cell.", "The values leave out spin–orbit coupling.", "The remaining notes are on the crystal's structure and ground state.", "The ground state's band edges weren't searched for again with spin–orbit coupling, so its gap with that may be too wide. The ground state's two gaps alone don't show whether spin–orbit coupling has inverted the bands.", "r²SCAN+rVV10 can choose the wrong magnetic order, or give one to a crystal that really has none."], "caution": "Some of these results are doubtful; see the notes after them.", "structure": {"cell": {"a": 8.622, "b": 4.24, "c": 9.61, "beta": 105.93}, "sites": [["Ba", "2e", 0.1991, 0.25, 0.2606], ["Cu", "2e", 0.0665, 0.25, 0.5759], ["Cr", "2e", 0.6689, 0.25, 0.1496], ["Te", "2e", 0.1242, 0.25, 0.8657], ["Te", "2e", 0.5417, 0.25, 0.8551], ["Te", "2e", 0.7553, 0.25, 0.449]], "relaxed_in": "r²SCAN+rVV10", "starting_structure": "a calculated one from the Alexandria database"}, "values": {"conductivity_W_per_m_K": 0.92, "conductivity_by_axis_W_per_m_K": {"a": 0.63, "b": 1.4, "c": 0.71}, "principal_conductivities_W_per_m_K": [0.6, 0.79, 1.4], "isotopically_pure_conductivity_W_per_m_K": 0.93, "conductivity_in_100_nm_grains_W_per_m_K": 0.77, "conductivity_by_axis_within_one_100_nm_grain_W_per_m_K": {"a": 0.53, "b": 1.2, "c": 0.55}, "frequency_below_which_heat_is_carried_in_100_nm_grains_cm-1": {"50%": 38, "90%": 89}, "percent_of_heat_by_the_lowest_three_branches_in_100_nm_grains": 60, "lattice_thermal_diffusivity_mm2_per_s": 0.63, "isochoric_heat_capacity_MJ_per_m3_K": 1.46, "heat_carriers": {"median_free_path_nm": 13, "median_speed_km_per_s": 1.7, "median_lifetime_ps": 6.9, "percent_of_heat_capacity_that_carries_half_the_heat": 0.95}, "heat_carriers_along_the_best_direction": {"median_speed_km_per_s": 1.3, "median_lifetime_ps": 4.8, "percent_of_heat_capacity_that_carries_half_the_heat": 1.2}, "heat_carriers_along_the_worst_direction": {"median_speed_km_per_s": 1.1, "median_lifetime_ps": 8.6, "percent_of_heat_capacity_that_carries_half_the_heat": 0.34}, "frequency_below_which_heat_is_carried_cm-1": {"50%": 31, "90%": 83}, "percent_of_heat_by_frequency_cm-1": {"0 to 10": 2, "10 to 20": 23, "20 to 30": 23, "30 to 40": 12, "40 to 50": 13, "50 to 60": 6, "60 to 70": 5, "70 to 80": 4, "80 to 90": 4, "90 to 100": 3, "over 100": 5}, "percent_of_heat_by_branch": {"1": 23, "2": 22, "3": 22, "4": 8, "5": 4, "6": 3, "7 to 36": 18}, "modes_that_carry_the_most_heat": [{"branch": 3, "at": "q = (0, 1/15, 0)", "equivalent_wavevectors": 2, "frequency_cm-1": 20, "speed_km_per_s": 3.8, "lifetime_ps": 28, "percent_of_heat": 3.3}, {"branch": 3, "at": "q = (0, 1/15, 1/7)", "equivalent_wavevectors": 4, "frequency_cm-1": 26, "speed_km_per_s": 3.5, "lifetime_ps": 15, "percent_of_heat": 2.5}, {"branch": 2, "at": "q = (0, 0, 1/7)", "equivalent_wavevectors": 2, "frequency_cm-1": 11, "speed_km_per_s": 2.0, "lifetime_ps": 75, "percent_of_heat": 2.4}, {"branch": 1, "at": "q = (0, 1/15, 0)", "equivalent_wavevectors": 2, "frequency_cm-1": 11, "speed_km_per_s": 2.0, "lifetime_ps": 67, "percent_of_heat": 2.2}, {"branch": 3, "at": "q = (1/7, 0, 0)", "equivalent_wavevectors": 2, "frequency_cm-1": 15, "speed_km_per_s": 2.8, "lifetime_ps": 32, "percent_of_heat": 2.1}, {"branch": 1, "at": "q = (0, 0, 1/7)", "equivalent_wavevectors": 2, "frequency_cm-1": 8, "speed_km_per_s": 1.9, "lifetime_ps": 81, "percent_of_heat": 2.1}, {"branch": 2, "at": "q = (1/7, 1/15, 0)", "equivalent_wavevectors": 4, "frequency_cm-1": 16, "speed_km_per_s": 2.2, "lifetime_ps": 26, "percent_of_heat": 1.7}, {"branch": 3, "at": "q = (1/7, 0, −1/7)", "equivalent_wavevectors": 2, "frequency_cm-1": 20, "speed_km_per_s": 2.9, "lifetime_ps": 25, "percent_of_heat": 1.7}], "heat_capacity_weighted_anharmonic_linewidth_percent_of_frequency": 6.6, "that_linewidth_without_four_phonon_scattering_percent": 3.6, "cubic_forces_at_classical_thermal_displacements_percent_of_harmonic": 29, "four_phonon_percent_of_heat_carrying_phonons_scattering": 14, "tunnelling_percent_of_conductivity": 17}, "ground_state": {"method": "r²SCAN+rVV10", "program": "dft", "energy_above_hull_meV_per_atom": 42, "magnetic_order": "antiferromagnetic", "kind_of_order_is_decided_in_this_method": false}, "notes_on_the_results": {"notes": ["The direction of the lowest principal value lies 24° from a.", "The conductivity would be 16% higher without four-phonon scattering, and 1% lower in the relaxation-time approximation.", "Our own correction for the longest sound waves, which phono3py's mesh samples poorly, gives 10% of the conductivity.", "The grains' walls are taken to scatter every phonon. The conductivity in grains includes 0.16 W/(m K) of tunnelling, which was calculated again with the walls' scattering added to the modes' widths. The values by axis within one grain include tunnelling.", "Tunnelling isn't calculated again for the mean values without four-phonon scattering and with one isotope of each element, but is held at 0.16 W/(m K).", "By the fitted force constants, the lowest optical mode at Γ is 34 cm⁻¹, moving the atoms mostly along a, with 60% of its kinetic energy on Te (42% on Te3), 20% on Cu and 18% on Ba; and the lowest mode of the waves that double the cell, at q = (1/2, 0, 1/2), is 16 cm⁻¹, with 67% of its kinetic energy on Te (36% on Te3 and 22% on Te2) and 17% on Cu. Under 40 cm⁻¹ the fit can be off by tens of cm⁻¹, and can hide a weak instability. A mode can be low because its atoms are heavy, so these shares needn't show which atom is held most loosely.", "At 600 K its phonons are strongly damped. Heat then also shifts their frequencies, which is left out, and can change the value by a third or more.", "A separate calculation of its harmonic spectrum, by frozen waves, found no imaginary mode at its own wavevectors.", "The remaining notes are on the crystal's structure and ground state.", "The magnetic order is undecided, since the lowest states are too close to rank with confidence.", "Calculated moments can open a gap as narrow as this crystal's in one that is really a metal, as r²SCAN's do in TaSe₂, though a real gap may also be wider."]}, "run_times": {"this_property": ["Drawing of randomly displaced supercells: 2 s on 4 vCPUs (AMD EPYC).", "r²SCAN+rVV10 single point, 62 runs (spin-polarised): from 2.5 min (96 atoms, 2×2×2 k-mesh) to 24 min (120 atoms, 16 k-points) on 16 vCPUs, summing to 8.5 h.", "phono3py and FourPhonon, phonon Boltzmann transport with three-phonon scattering and randomly sampled four-phonon processes, after a fit of force constants to given forces (12 atoms, 735 three-phonon q-points): 4.2 min on 16 vCPUs (Intel Xeon).", "Together these used 137 vCPU-hours."]}}